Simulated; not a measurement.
{"formula": "Ba3LuB9O18", "space_group": "P6_3/m", "property": "band gap", "method": {"name": "HSE06, without phonons or spin–orbit coupling, but for the values that name the coupling", "program": "dft"}, "notes": ["The change that spin–orbit coupling makes to the gap is from HSE06 made self-consistent with it."], "values": {"band_gap_eV": 7.15, "gap_type": "indirect", "valence_top_at": "H", "conduction_bottom_at": "Γ", "least_direct_gap_eV": 7.47, "least_direct_gap_at": "Γ", "band_gap_with_spin_orbit_eV": 7.13, "least_direct_gap_with_spin_orbit_eV": 7.46}, "structure": {"cell": {"a": 7.202, "c": 16.701}, "sites": [["Ba", "2a", 0, 0, 0.25], ["Ba", "4f", "1/3", "2/3", 0.1291], ["Lu", "2b", 0, 0, 0], ["B", "6h", 0.495, 0.1161, 0.25], ["B", "12i", 0.1661, 0.4481, 0.5812], ["O", "6h", 0.0823, 0.415, 0.25], ["O", "6h", 0.4576, 0.2901, 0.25], ["O", "12i", 0.0066, 0.2471, 0.5813], ["O", "12i", 0.1223, 0.6174, 0.5805]], "relaxed_in": "r²SCAN", "starting_structure": "a calculated one from the Materials Project"}, "ground_state": {"method": "r²SCAN", "program": "dft", "energy_above_hull_meV_per_atom": 3, "band_gap_eV": 6.02, "magnetic_order": "none"}, "notes_on_the_results": {"on_the_method": {"known_error": "In our tests on 19 crystals other than halides to which it gave over 6 eV, HSE06 missed the measured gap, mostly an edge of absorption, by 0.65 eV on average, and was usually too narrow."}}, "run_times": {"this_property": ["HSE06 single point with band energies (62 atoms, 18 k-points, bands at 3 k-points): 52 s on 32 vCPUs (AMD EPYC).", "HSE06 single point with band energies (62 atoms, 9 k-points, bands at 5 k-points): 63 s on 16 vCPUs (AMD EPYC).", "r²SCAN+SOC single point with band energies (62 atoms, 18 k-points, with a search for the band edges over many further k-points): 51 s on 16 vCPUs (AMD EPYC).", "HSE06+SOC single point with band energies (62 atoms, 9 k-points, bands at 2 k-points): 4.2 min on 32 vCPUs (AMD EPYC).", "Together these used 3.2 vCPU-hours."]}}